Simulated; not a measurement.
{"title": "A matched pair for the selective deposition of Ru: Ru(EtCp)₂, with ethanedithiol as the inhibitor, on Ru(0001) and on SiOCH", "precursor": "Ru(EtCp)₂ [bis(ethylcyclopentadienyl)ruthenium]", "inhibitor": "ethanedithiol [1,2-ethanedithiol]", "series": ["Selective deposition: Ru(EtCp)₂ [bis(ethylcyclopentadienyl)ruthenium], after each inhibitor, on two surfaces. The first is bare Ru(0001), and the second is methylated amorphous SiO₂ (a model of SiOCH), with 2.8 Si–CH₃ and 1.4 OH per nm²"], "method": "Plane-wave PAW DFT, on periodic slabs. Learned potentials quenched any glass and proposed the poses and paths, and r²SCAN+rVV10 refined the lowest, so it gives the structures, bond lengths and charges. The other functionals' energies are single points on those structures, with hybrids only where the slab has a gap. A lower pose or path may exist, and only a few sorts of first reaction were searched. On a layer those were up to three sorts at what is left of the surface, and one attack on the inhibitor.", "known_errors": "Such calculations failed our test of whether they predict a measured selectivity. A kinetic rule, which we fixed beforehand, turned their energies into a call of growth on one surface, on the other, or with no selectivity. It was right for 22 of 50 published cases (44%), where always saying “no selectivity” is right for 25. Of the 25 selective cases it got 6 and had 3 backwards, and it called 9 of the other 25 selective. Where all the functionals agreed it was right for 19 of 38. On 24 further cases it got 11, as does that same guess. This tests the slabs, the energies and that rule together, and says nothing of any one energy's accuracy. The simpler comparisons of rates that are given here weren't tested themselves, and neither they nor the methods' agreement should be read as a forecast of whether or where a film grows. Each surface is one small, ideal patch, which is taken to stay as it is. A rate is that of the most reactive site that was found, however scarce, so a face with few such sites can seem as reactive as one with many. Steps, grain boundaries, dirt, later reactions, the precursor's decomposition in the gas and the growth of nuclei are left out, so a ratio of first steps' rates isn't a film's selectivity. This method's transition states missed our check against measurements: r²SCAN+rVV10 put 18 of 19, mostly of small molecules on silicon and metals, lower against the gas than experiments do, and was off by 0.38 eV on average (76% of their mean size, or 3.7 decades in a rate at 250 °C), and rev-vdW-DF2 by 0.30 eV (59%). A second check judged r²SCAN+rVV10's mean errors by pass marks that we fixed beforehand. Its measurements are mostly of small molecules, and its desorptions mostly of weakly bound ones, near 200 K. The 55 free-energy barriers to desorption from metals were 22% off, mostly too high, which passes, but is no better than guessing one value for all (rev-vdW-DF2 was 30% off, mostly too low, and misses). Without Au and Ag r²SCAN+rVV10's error is 32%, which would miss. The 31 on bare oxides and graphite were 18% off, which passes (rev-vdW-DF2 was 29% off, and misses). The 20 prefactors of desorption were 1.5 decades off, mostly too high, which only just passes, but is no better than guessing one value for all. The 16 free-energy barriers to a first reaction on metals were 26% off, mostly too low, which misses (rev-vdW-DF2 was 26% off, mostly too low, and misses). The 14 free-energy barriers to a layer's decomposition on metals were 51% off, mostly too high, which misses, and is no better than guessing one value for all (rev-vdW-DF2 was 50% off, and misses). The worst was four times too high, in a perfect layer that left its fragments no free site, and 3 more layers gave no value. The 10 chances that a precursor reacts at a collision were 4.2 decades off, too high in 8, which misses, and is no better than guessing one value for all (rev-vdW-DF2 was 4.0 decades off, too high in 8, and misses). About half of those references are our estimates from the dose that saturates a face, whereas the calculation is for its best site. The 12 chances that H₂ or CH₄ reacts at a collision with a metal were 1.6 decades off, too high in 12, which passes (rev-vdW-DF2 was 1.0 decades off, too high in 10, and passes). The 43 full layers' densities were 27% off, which misses. On metals the outcome was right for 42 of 43 molecules that react on heating, and 18 of 27 that leave whole, which misses. Another 5 of its slowest cases hadn't ended. No rate was checked for a precursor of Mo, Ru or Hf, on a native oxide, or for any precursor on a layer. The SiOCH slab may not be in its lowest form. ", "definitions": "Energies are electronic ones, in eV, with no zero-point term. A binding energy, a top and a reaction energy count from the surface and the molecule apart, and are negative where they lie lower. A reaction's top is its highest saddle, or what stands in for one, and its products may lie higher still. Its barrier is that top above the whole molecule's bound state, as it's given. No barrier was searched between that state and the gas or a path's start, so the desorption barrier is taken as the binding's size. A reaction's values are those of the site where its path was followed, and its product may lie lower at another. A table of the fastest reaction's rates takes each method's own fastest at each temperature. But on a layer each reaction's way in from the gas was followed too, and gives the top where it's the harder step. A layer's loss counts from the intact layer, with any co-reactant apart. It's that of one of the better-held molecules, so a weaker one may go sooner, and the last ones later. A method that has no value for it is given r²SCAN+rVV10's in the fates. Those and the uptakes are a freshly dosed layer's, before any co-reactant. A star marks what is bound to the surface, and ·H a molecule or ligand that has taken up a hydrogen.", "rates": {"about": "Rates are by transition-state theory, from each named method's energies on r²SCAN+rVV10's structures, with a value for each temperature. The spread is the range of the methods' logarithms. rev-vdW-DF2 and optB88-vdW are close kin, so their agreement shows little. Gases are ideal, with their translation, rigid rotation, symmetry number and spin. Calculated vibrations are r²SCAN+rVV10's harmonic ones, of the whole molecule and of the surface's light atoms that it engages. A small imaginary one counts as real, and any under 50 cm⁻¹ is raised to that. Estimated vibrations come from a rule of ours, which turns a gas's rigid motions into soft vibrations and is fitted to calculated ones, so their prefactors are only typical ones. On 919 calculated states, most of them outside that fit, it misses the free energy's thermal part by 12% on average (about 13-fold in a rate at 280 °C), and by far more with bulky ligands, so it's shifted to match a like calculated state where there is one. For a bulky precursor that is bonded or reacting on an insulator's layer, that shift instead comes from fits of ours to how tightly its structure is held, made on about 4,000 calculated states. With each face left out in turn, they miss those states' thermal part by 5% on average (about threefold in a rate at 250 °C). They're less sure in the most crowded states, and at a top that is no saddle. On a conductor's layer the same fits are used, and are less sure, since they were made on insulators. They're corrected there by half of their mean miss on the clean face, for that precursor or else for others. Every site is taken to cover 0.2 nm², to match the calculated one, to ignore its neighbours and to trap each molecule that strikes it while it's empty. Desorption follows from that by detailed balance. “At once” marks a constant over kT/h, about 10¹³ s⁻¹, where this theory fails and no spread is given. A reaction's rate is how fast an unreacted site is converted for good, if that were its only reaction. A product can fall back until its by-product leaves, or until a further step uses it up, which is assumed to take a second. Only the time that a site spends unreacted is counted, so a rate can exceed that step's. A reaction with no barrier, whose product lies below the bound molecule, is taken straight from the gas, with no wait as that molecule, so its rate is an upper limit. An H atom that splits off an arriving molecule on a metal is assumed not to return. The rate includes the wait for a molecule, so it can't exceed the collisions, and methods that all reach that limit may still differ on the barrier. Tunnelling, other conformers and a weakly bound molecule's free gliding are left out, so the spread isn't the whole error. These are single steps on an ideal face, and not rates of growth.", "celsius": [150, 250, 350], "pressures_Pa": {"precursor": 10, "inhibitor": 100}}, "surfaces": {"Ru(0001)": {"is": "bare Ru(0001)", "work_function_eV": {"r²SCAN+rVV10": 5.15}}, "SiOCH": {"is": "methylated amorphous SiO₂ (a model of SiOCH), with 2.8 Si–CH₃ and 1.4 OH per nm²", "note": "This is one patch of 1.5 nm² of one glass, whose sites differ from each other and from other patches'. It has strained small rings, and hollows about 5 Å deep. Its methyls are all on top, where a real low-k film also has them inside, and often pores.", "slab's_band_edges_from_the_vacuum_eV": {"r²SCAN+rVV10": {"highest_filled": -7.73, "lowest_empty": -1.43}, "HSE06-D3(BJ)": {"highest_filled": -8.57, "lowest_empty": -1.24}}}}, "precursor_on_the_clean_surfaces": {"Ru(0001)": {"cell": "1.01 nm², 64 atoms before the gas, 3×3 k-points and 510 eV", "doubts": ["Some of these results are doubtful; see the notes after them."], "whole_molecule": {"held_by": "3 bonds between its Ru and the face's Ru and 5 bonds between its C and the face's Ru", "shortest_distances_Å": {"its Ru to the face's Ru": 2.56, "its C to the face's Ru": 2.14}, "its_most_stretched_bond": "Ru–C, by 114%", "bader_charge_of_the_bound_molecule_e": -0.38, "binding_energy_eV": {"r²SCAN+rVV10": -3.15, "rev-vdW-DF2": -2.7, "optB88-vdW": -2.62, "spread": "0.53 eV (17%)"}, "vibrations": "calculated", "desorption": {"log10_prefactor_per_second_at_250_C": 18.1, "log10_rate_constant_per_second": {"r²SCAN+rVV10": [-20.3, -13.0, -8.0], "rev-vdW-DF2": [-15.0, -8.6, -4.3], "optB88-vdW": [-14.0, -7.9, -3.7], "spread": [6.3, 5.1, 4.3]}}}, "fastest_reaction_by_r²SCAN+rVV10_at_250_C": {"equation": "Ru(EtCp)₂ → C₁₄H₁₇Ru* + H*, by C–H scission", "doubts": ["Its top is the highest structure on the lowest way through all that DFT's search calculated, and may be no true saddle.", "Some of these results are doubtful; see the notes after them."], "sort": "scission of one of its C–H bonds", "lengths_at_its_top_Å": {"C–H, parting": 1.44}, "bader_charge_of_the_gas's_atoms_at_its_end_e": -0.59, "barrier_eV": {"r²SCAN+rVV10": 0.21, "rev-vdW-DF2": 0.18, "optB88-vdW": 0.22, "spread": "0.04 eV (19%)"}, "reaction_energy_eV": {"r²SCAN+rVV10": -3.94, "rev-vdW-DF2": -3.44, "optB88-vdW": -3.31, "spread": "0.63 eV (16%)"}, "vibrations": "calculated", "log10_prefactor_per_second_at_250_C": 13.0, "notes_on_the_results": {"doubts": ["An approximate top stands in for its transition state, so its rate is rough.", "On its path the molecule comes near its periodic image, so the values include that contact."]}}, "log10_rate_of_the_fastest_reaction_per_site_per_second": {"r²SCAN+rVV10": [4.2, 4.1, 4.1], "rev-vdW-DF2": [4.2, 4.1, 4.1], "optB88-vdW": [4.2, 4.1, 4.1], "spread": [0.0, 0.0, 0.0]}, "other_reactions": [{"equation": "Ru(EtCp)₂ → Ru(EtCp)* + EtCp*", "no_result": "DFT followed it, but its top, its product or its rate was unsound, so its values are left out. As calculated it wasn't clearly faster than those that are given, though it might be."}], "notes_on_the_results": {"doubts": ["The bound molecule comes within 2.3 Å of its periodic image, so its energy includes that contact.", "The bound molecule has a bond far longer than in the gas (Ru–C, by 114%), so it's only loosely called whole. Its binding, and the barriers that count from it, are those of a molecule that has already opened or partly come apart."]}}, "SiOCH": {"cell": "1.45 nm², 109 atoms before the gas, 1×1 k-points and 540 eV", "whole_molecule": {"held_by": "no bond or hydrogen bond, going by distances", "shortest_distances_Å": {"its C to the face's H": 2.1}, "bader_charge_of_the_bound_molecule_e": 0.03, "binding_energy_eV": {"r²SCAN+rVV10": -0.84, "rev-vdW-DF2": -0.77, "optB88-vdW": -1.1, "HSE06-D3(BJ)": -0.97, "ωB97M-V": -0.9, "spread": "0.33 eV (39%)"}, "vibrations": "calculated", "desorption": {"log10_prefactor_per_second_at_250_C": 17.3, "log10_rate_constant_per_second": {"r²SCAN+rVV10": [8.6, 10.3, 11.4], "rev-vdW-DF2": [9.3, 10.9, 11.9], "optB88-vdW": [5.5, 7.8, 9.3], "HSE06-D3(BJ)": [7.0, 9.0, 10.3], "ωB97M-V": [7.8, 9.6, 10.8], "spread": [3.8, 3.1, 2.6]}}}, "fastest_reaction_by_r²SCAN+rVV10_at_250_C": {"equation": "O–H* + Ru(EtCp)₂ → O–Ru(EtCp)* + EtCpH", "doubts": ["Some of these results are doubtful; see the notes after them."], "sort": "exchange of its EtCp with the face's O–H", "lengths_at_its_top_Å": {"O–H, parting": 1.24, "H–C, forming": 1.35, "Ru–O, forming": 2.17}, "barrier_eV": {"r²SCAN+rVV10": 2.02, "rev-vdW-DF2": 1.98, "optB88-vdW": 1.91, "HSE06-D3(BJ)": 2.21, "ωB97M-V": 2.35, "spread": "0.44 eV (22%)"}, "reaction_energy_with_the_by_product_in_the_gas_eV": {"r²SCAN+rVV10": 1.98, "rev-vdW-DF2": 1.89, "optB88-vdW": 1.57, "HSE06-D3(BJ)": 1.96, "ωB97M-V": 2.02, "spread": "0.45 eV (23%)"}, "desorption_barrier_of_the_by_product_eV": {"r²SCAN+rVV10": 1.73, "rev-vdW-DF2": 1.62, "optB88-vdW": 1.71, "HSE06-D3(BJ)": 1.57, "ωB97M-V": 1.57, "spread": "0.16 eV (9%)"}, "vibrations": "calculated", "log10_prefactor_per_second_at_250_C": 12.2, "notes_on_the_results": {"doubts": ["A stretch of its way has no located saddle, and a higher one may lie there."]}}, "log10_rate_of_the_fastest_reaction_per_site_per_second": {"r²SCAN+rVV10": [-18.6, -14.5, -11.5], "rev-vdW-DF2": [-17.8, -13.6, -10.9], "optB88-vdW": [-13.9, -10.6, -8.3], "HSE06-D3(BJ)": [-18.7, -14.3, -11.4], "ωB97M-V": [-19.5, -15.1, -12.5], "spread": [5.6, 4.5, 4.2]}}}, "inhibitor_on_the_clean_surfaces": {"Ru(0001)": {"cell": "1.01 nm², 64 atoms before the gas, 3×3 k-points and 510 eV", "whole_molecule": {"held_by": "4 bonds between its S and the face's Ru", "shortest_distances_Å": {"its S to the face's Ru": 2.27}, "its_most_stretched_bond": "C–S, by 4%", "bader_charge_of_the_bound_molecule_e": -0.1, "binding_energy_eV": {"r²SCAN+rVV10": -2.97, "rev-vdW-DF2": -2.58, "optB88-vdW": -2.36, "spread": "0.61 eV (21%)"}, "vibrations": "calculated", "desorption": {"log10_prefactor_per_second_at_250_C": 19.2, "log10_rate_constant_per_second": {"r²SCAN+rVV10": [-15.3, -8.7, -4.3], "rev-vdW-DF2": [-10.7, -5.0, -1.1], "optB88-vdW": [-8.1, -2.9, 0.7], "spread": [7.2, 5.8, 5.0]}}}, "fastest_reaction_by_r²SCAN+rVV10_at_250_C": {"equation": "ethanedithiol → C₂H₅S₂* + H*, by S–H scission", "doubts": ["Some of these results are doubtful; see the notes after them."], "sort": "scission of its S–H bond", "bader_charge_of_the_gas's_atoms_at_its_end_e": -0.63, "reaction_energy_eV": {"r²SCAN+rVV10": -4.4, "rev-vdW-DF2": -3.91, "optB88-vdW": -3.63, "spread": "0.77 eV (18%)"}, "vibrations": "calculated", "notes_on_the_results": {"doubts": ["No barrier was found on the path to its product, so its rate is an upper limit.", "Its reaction energy is that of a lower form of the product, to which no way was calculated."]}}, "log10_rate_of_the_fastest_reaction_per_site_per_second": {"r²SCAN+rVV10": [5.4, 5.4, 5.3], "rev-vdW-DF2": [5.4, 5.4, 5.3], "optB88-vdW": [5.4, 5.4, 5.3], "spread": [0.0, 0.0, 0.0]}, "other_reactions": [{"equation": "ethanedithiol → C₂H₅S₂* + H*, by C–H scission", "doubts": ["Some of these results are doubtful; see the notes after them."], "r²SCAN+rVV10": {"top_eV": -2.5, "reaction_energy_eV": -3.56}, "notes_on_the_results": {"doubts": ["Its reaction energy is that of a lower form of the product, to which no way was calculated."]}}]}, "SiOCH": {"cell": "1.45 nm², 109 atoms before the gas, 1×1 k-points and 540 eV", "whole_molecule": {"held_by": "1 hydrogen bond between its S and the face's H", "shortest_distances_Å": {"its S to the face's H": 2.28}, "bader_charge_of_the_bound_molecule_e": 0.07, "binding_energy_eV": {"r²SCAN+rVV10": -0.8, "rev-vdW-DF2": -0.78, "optB88-vdW": -0.99, "HSE06-D3(BJ)": -0.95, "ωB97M-V": -0.82, "spread": "0.21 eV (26%)"}, "vibrations": "calculated", "desorption": {"log10_prefactor_per_second_at_250_C": 16.3, "log10_rate_constant_per_second": {"r²SCAN+rVV10": [8.2, 9.8, 10.8], "rev-vdW-DF2": [8.5, 10.0, 11.0], "optB88-vdW": [6.0, 8.0, 9.3], "HSE06-D3(BJ)": [6.5, 8.4, 9.6], "ωB97M-V": [8.0, 9.6, 10.7], "spread": [2.5, 2.0, 1.7]}}}, "fastest_reaction_by_r²SCAN+rVV10_at_250_C": {"equation": "OH* + ethanedithiol → C₂H₅S₂* + H₂O", "doubts": ["Some of these results are doubtful; see the notes after them."], "sort": "condensation of its S–H with the face's O–H group", "lengths_at_its_top_Å": {"S–H, parting": 1.76, "Si–O, parting": 1.77, "H–O, forming": 1.13, "Si–S, forming": 2.45}, "barrier_eV": {"r²SCAN+rVV10": 1.75, "rev-vdW-DF2": 1.71, "optB88-vdW": 1.84, "HSE06-D3(BJ)": 1.83, "ωB97M-V": 1.9, "spread": "0.19 eV (11%)"}, "top_eV": {"r²SCAN+rVV10": 0.95, "rev-vdW-DF2": 0.93, "optB88-vdW": 0.85, "HSE06-D3(BJ)": 0.88, "ωB97M-V": 1.08, "spread": "0.23 eV (24%)"}, "reaction_energy_with_the_by_product_in_the_gas_eV": {"r²SCAN+rVV10": 0.28, "rev-vdW-DF2": 0.23, "optB88-vdW": 0.1, "HSE06-D3(BJ)": 0.08, "ωB97M-V": 0.22, "spread": "0.20 eV (71%)"}, "desorption_barrier_of_the_by_product_eV": {"r²SCAN+rVV10": 0.3, "rev-vdW-DF2": 0.21, "optB88-vdW": 0.26, "HSE06-D3(BJ)": 0.19, "ωB97M-V": 0.25, "spread": "0.11 eV (37%)"}, "vibrations": "calculated and estimated", "log10_prefactor_per_second_at_250_C": 11.8, "notes_on_the_results": {"doubts": ["Another proposed path, which might be lower, came to nothing in DFT."]}}, "log10_rate_of_the_fastest_reaction_per_site_per_second": {"r²SCAN+rVV10": [-9.6, -8.8, -7.3], "rev-vdW-DF2": [-10.8, -8.6, -7.1], "optB88-vdW": [-9.3, -7.9, -6.5], "HSE06-D3(BJ)": [-7.6, -8.2, -6.8], "ωB97M-V": [-9.7, -10.1, -8.4], "spread": [3.2, 2.2, 1.9]}, "other_reactions": [{"equation": "ethanedithiol → C₂H₅S₂* + H*, by S–H scission, opening one of the face's Si–O bonds", "r²SCAN+rVV10": {"top_eV": 0.65, "reaction_energy_eV": -0.39}, "notes_on_the_results": {"doubts": ["At 250 °C its product mostly falls back."]}}]}}, "inhibitor_layers": {"Ru(0001)": {"form": "a layer of C₂H₅S₂ from ethanedithiol, held by S–Ru bonds (ethanedithiol → C₂H₅S₂* + ½ H₂)", "molecules_in_the_cell": 5, "molecules_per_nm2": 3.2, "height_Å": 4.2, "bonds_to_the_face": {"S–Ru": {"for_each_molecule": 4.8, "mean_Å": 2.37}}, "share_of_the_face_hidden_from_above": 0.84, "widest_opening_from_above_Å": 1.9, "widest_opening_with_one_missing_Å": 4.2, "energy_of_adding_the_first_eV": {"r²SCAN+rVV10": -3.82, "rev-vdW-DF2": -3.45, "optB88-vdW": -3.25, "spread": "0.57 eV (15%)"}, "loss_by_heat": {"equation": "C₂H₅S₂* → C₂H₄ + HS* + S*", "doubts": ["Some of these results are doubtful; see the notes after them."], "top_eV": {"r²SCAN+rVV10": 0.27, "rev-vdW-DF2": 0.16, "optB88-vdW": 0.11, "spread": "0.16 eV (59%)"}, "reaction_energy_eV": {"r²SCAN+rVV10": -1.34, "rev-vdW-DF2": -1.4, "optB88-vdW": -1.56, "spread": "0.22 eV (16%)"}, "vibrations": "calculated and estimated", "log10_rate_of_crossing_its_top_per_molecule_per_second": {"r²SCAN+rVV10": [10.9, 11.4, 11.8], "rev-vdW-DF2": [12.2, 12.4, 12.6], "optB88-vdW": [12.6, 12.7, 12.8], "spread": [1.7, 1.3, 1.0]}, "notes_on_the_results": {"doubts": ["Bonds other than its own changed too, and the energies include that.", "In C₂H₅S₂* → C₂H₄ + HS* + S* nothing was followed to the gas. Its products lie where the path ended, which may be far above their lowest places. So the molecule may decompose nearly as fast as it crosses that top.", "Its molecules also rest on the face by a fully bonded N, O or S. Scissions at that atom weren't searched, so the layer may go far sooner than this."]}}}, "SiOCH": {"no_layer": "No layer was built, since by r²SCAN+rVV10 the whole molecule leaves within a second even at 100 °C, and no reaction that was found would leave a lasting product within an hour at 1 kPa and up to 400 °C."}}, "precursor_on_a_full_layer": {"Ru(0001)": {"note": "These take the layer as given, though r²SCAN+rVV10 doesn't show it to stay at 150 or 250 or 350 °C.", "cell": "1.57 nm², with 145 atoms in the slab and its layer, 2×2 k-points and a cutoff of 510 eV", "not_searched": ["The clean face's reaction Ru(EtCp)₂ → Ru(EtCp)* + EtCp* wasn't searched here."], "whole_molecule": {"held_by": "no bond or hydrogen bond, going by distances", "shortest_distances_Å": {"its C to an inhibitor's H": 2.37}, "height_of_its_Ru_above_the_undisturbed_layer's_highest_heavy_atom_Å": 3.3, "bader_charge_of_the_bound_molecule_e": 0.0, "binding_energy_eV": {"r²SCAN+rVV10": -0.79, "rev-vdW-DF2": -0.66, "optB88-vdW": -0.89, "spread": "0.23 eV (29%)"}, "vibrations": "estimated", "desorption": {"log10_prefactor_per_second_at_250_C": 18.2, "log10_rate_constant_per_second": {"r²SCAN+rVV10": [10.1, 11.7, 12.7], "rev-vdW-DF2": [11.7, 12.9, "at once"], "optB88-vdW": [8.9, 10.7, 11.9], "spread": [2.8, 2.2, null]}}}, "fastest_reaction_by_r²SCAN+rVV10_at_250_C": {"equation": "Ru(EtCp)₂ → C₁₄H₁₇Ru* + H*, by C–H scission", "doubts": ["Some of these results are doubtful; see the notes after them."], "sort": "scission of one of its C–H bonds", "lengths_at_its_top_Å": {"C–H, parting": 1.55}, "barrier_eV": {"r²SCAN+rVV10": 1.27, "rev-vdW-DF2": 1.27, "optB88-vdW": 1.27, "spread": "0.00 eV (0%)"}, "top_eV": {"r²SCAN+rVV10": 0.48, "rev-vdW-DF2": 0.6, "optB88-vdW": 0.38, "spread": "0.22 eV (46%)"}, "reaction_energy_eV": {"r²SCAN+rVV10": 0.15, "rev-vdW-DF2": 0.24, "optB88-vdW": -0.03, "spread": "0.27 eV (180%)"}, "vibrations": "estimated", "log10_prefactor_per_second_at_250_C": 12.7, "notes_on_the_results": {"doubts": ["By r²SCAN+rVV10 at 250 °C its H could return within a second, so its rate holds only if that H is carried off.", "The search moved inhibitors by up to 1.5 Å across the face, and the energies include that. No barrier to those moves was calculated, so the layer may block more than this shows.", "Other bonds changed too, or an inhibitor was pushed up, and the energies include that."]}}, "log10_rate_of_the_fastest_reaction_per_site_per_second": {"r²SCAN+rVV10": [-5.9, -5.1, -4.5], "rev-vdW-DF2": [-7.4, -6.3, -5.5], "optB88-vdW": [-4.7, -4.1, -3.7], "spread": [2.7, 2.2, 1.8]}, "other_reactions": [{"equation": "[C₂H₄S₂]H* + Ru(EtCp)₂ → [C₂H₄S₂]Ru(EtCp)* + EtCpH, where the inhibitor's group is in square brackets, and the product has changes beyond this equation (with the last product in the gas, 2 of the inhibitors' C–S bonds parted and 2 Ru–C bonds formed with an inhibitor's C)", "doubts": ["Some of these results are doubtful; see the notes after them."], "r²SCAN+rVV10": {"top_eV": 1.41}, "notes_on_the_results": {"doubts": ["Other bonds changed too, or an inhibitor was pushed up, and the energies include that."]}}]}}, "precursor_on_a_layer_with_one_molecule_missing": {"Ru(0001)": {"note": "These take the layer as given, though r²SCAN+rVV10 doesn't show it to stay at 150 or 250 or 350 °C.", "cell": "1.57 nm², with 136 atoms in the slab and its layer, 2×2 k-points and a cutoff of 510 eV", "not_searched": ["No further reaction was searched, since in the learned potential the precursor reacts freely with the face itself."], "whole_molecule": {"held_by": "no bond or hydrogen bond, going by distances", "shortest_distances_Å": {"its H to the face's Ru": 2.97}, "height_of_its_Ru_above_the_undisturbed_layer's_highest_heavy_atom_Å": 1.4, "bader_charge_of_the_bound_molecule_e": -0.09, "binding_energy_eV": {"r²SCAN+rVV10": -1.24, "rev-vdW-DF2": -1.07, "optB88-vdW": -1.41, "spread": "0.34 eV (27%)"}, "vibrations": "estimated", "desorption": {"log10_prefactor_per_second_at_250_C": 18.2, "log10_rate_constant_per_second": {"r²SCAN+rVV10": [4.8, 7.4, 9.1], "rev-vdW-DF2": [6.8, 9.0, 10.5], "optB88-vdW": [2.7, 5.7, 7.7], "spread": [4.1, 3.3, 2.8]}}}, "fastest_reaction_by_r²SCAN+rVV10_at_250_C": {"equation": "Ru(EtCp)₂ → C₁₄H₁₇Ru* + H*, by C–H scission", "doubts": ["Some of these results are doubtful; see the notes after them."], "sort": "scission of one of its C–H bonds", "lengths_at_its_top_Å": {"C–H, parting": 1.49}, "barrier_eV": {"r²SCAN+rVV10": 0.59, "rev-vdW-DF2": 0.7, "optB88-vdW": 0.85, "spread": "0.26 eV (44%)"}, "top_eV": {"r²SCAN+rVV10": -0.65, "rev-vdW-DF2": -0.37, "optB88-vdW": -0.56, "spread": "0.28 eV (43%)"}, "reaction_energy_eV": {"r²SCAN+rVV10": -1.48, "rev-vdW-DF2": -1.11, "optB88-vdW": -1.24, "spread": "0.37 eV (25%)"}, "vibrations": "estimated", "log10_prefactor_per_second_at_250_C": 13.0, "notes_on_the_results": {"doubts": ["By r²SCAN+rVV10 at 250 °C its H could return within a second, so its rate holds only if that H is carried off."]}}, "log10_rate_of_the_fastest_reaction_per_site_per_second": {"r²SCAN+rVV10": [4.2, 4.1, 4.0], "rev-vdW-DF2": [4.0, 3.3, 2.6], "optB88-vdW": [4.1, 4.1, 3.8], "spread": [0.2, 0.8, 1.4]}}}, "comparison": {"about": "These are calculated steps on ideal slabs, and no forecast of whether or where a film grows, even where the methods agree. A rule that we built on such steps called 22 of 50 published cases of selective deposition rightly (44%), where always saying “no selectivity” gets 25. What follows comes from the same states as the rates above. The precursor's uptake is how often an empty site gains it for at least a second. Where the bound molecule stays that long, every collision is assumed to count, less any that a calculated saddle before that state turns back. Otherwise it's the collisions times the chance of its likeliest reaction that leaves its central atom there. It has a range where a product can fall back or carry that atom off, or where the whole molecule, if it ignored its neighbours, would fill most sites but leaves within a second, as the further step that uses that state up takes a second or no time. Where r²SCAN+rVV10 has a by-product leave within that second, its calculated exit is the further step, and gives no range. By our own criterion the inhibitor stays where a lone molecule takes the layer's form within 100 s at 100 Pa, and then can't return to the gas within a second. A form that loses an H to a metal, or an acidic one to a bare metallic nitride's N or a metal's adsorbed O (whose hop to the metal is assumed), stays instead unless it's over 0.2 eV uphill in free energy, with that H adsorbed or gone as H₂ at 0.1 Pa, and always where we lack the H's energy. The layer is then taken to be complete, unless heat removes one of its molecules, or takes one over the top of a scission on a metal (other than a β hydrogen's), within a second, which may only thin it, and the precursor then has no rate. Nor has it where a form that wouldn't last crosses such a top, or loses one of two fragments other than H, sooner than it returns to the gas. Otherwise, where no form stays the surface is taken to be clean, though a few molecules may still break there, and where only another form does, whose layer wasn't calculated, the precursor has no rate. A layer is full by our own cut-off on what a further molecule gains, and a missing molecule's site is as it was before the inhibitor came. Further bonds, cross-links and reactions of a molecule's leftover ligands are left out, and only a few sorts of loss were searched. A form that has given off a by-product is assumed not to return, though on a hydroxylated oxide it might, by taking a neighbouring OH's proton.", "the_inhibitor's_fate": {"Ru(0001)": {"note": "These leave out a possible way of decomposing, which wasn't searched.", "r²SCAN+rVV10": ["thins or decomposes", "thins or decomposes", "thins or decomposes"], "rev-vdW-DF2": ["thins or decomposes", "thins or decomposes", "thins or decomposes"], "optB88-vdW": ["thins or decomposes", "thins or decomposes", "thins or decomposes"]}, "SiOCH": {"r²SCAN+rVV10": ["reacts too slowly to stay", "reacts too slowly to stay", "reacts too slowly to stay"], "rev-vdW-DF2": ["reacts too slowly to stay", "reacts too slowly to stay", "reacts too slowly to stay"], "optB88-vdW": ["reacts too slowly to stay", "reacts too slowly to stay", "reacts too slowly to stay"], "HSE06-D3(BJ)": ["reacts too slowly to stay", "reacts too slowly to stay", "reacts too slowly to stay"], "ωB97M-V": ["reacts too slowly to stay", "reacts too slowly to stay", "reacts too slowly to stay"]}}, "log10_of_the_precursor's_uptake_on_Ru(0001)_over_that_on_SiOCH": {"without the inhibitor": {"r²SCAN+rVV10": ["18.8 to 22.8", 18.6, 15.6], "rev-vdW-DF2": ["19.1 to 22.0", 17.8, 15.0], "optB88-vdW": ["14.4 to 18.1", 14.7, 12.4], "spread": [4.7, 3.9, 3.2]}}, "at_250_C": {"the inhibitor": "By r²SCAN+rVV10, on Ru(0001) the inhibitor thins or decomposes, and on SiOCH it reacts too slowly to stay. On Ru(0001) heat breaks up a better-held molecule of the layer in very roughly 10^-11 s (C₂H₅S₂* → C₂H₄ + HS* + S*, -1.3 eV), though its fragments may rejoin. What that leaves can differ from the calculated gap.", "without the inhibitor": "By r²SCAN+rVV10, on Ru(0001) the precursor binds by 3.2 eV and stays, and is assumed to be taken up at every collision, which is an upper limit, as any barrier on its way in is left out. On Ru(0001) its bound state already has a bond far longer than in the gas, and so is partly reacted. On SiOCH the precursor is taken up by reacting (O–H* + Ru(EtCp)₂ → O–Ru(EtCp)* + EtCpH), at under 10^-10 s⁻¹. On SiOCH part of that reaction's way has no calculated top, so the rate may be too high. Its calculated uptake is at least tenfold faster on Ru(0001) by all 3 methods."}}, "run_times": {"about": "Measured hours of all the calculations that this pair draws on, most of which other records share. A card is a GPU.", "programs": ["dft", "dft", "PET-MAD-S 1.6.0", "simple-dftd3 1.7"], "r²SCAN+rVV10": {"core_hours": 1588.72, "card_hours": 0.3}, "rev-vdW-DF2": {"core_hours": 178.56}, "optB88-vdW": {"core_hours": 184.64}, "HSE06-D3(BJ)": {"core_hours": 11.59, "card_hours": 0.03}, "ωB97M-V": {"core_hours": 32.37, "card_hours": 0.09}, "searches, and other runs": {"core_hours": 557.07, "card_hours": 0.25}}}